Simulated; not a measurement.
{"formula": "CdZn3Se4", "space_group": "P-4m2", "property": "point defect", "of": {"defect": "Se on Cd's site"}, "method": {"name": "DD-RSH-CAM supercell at one k-point, with the atoms held where r²SCAN+rVV10 left them after a search in PBEsol, and corrected for its size", "program": "VASP 6.6.1, with our DFT code for the band gap and the permittivities, and pydefect 0.10.1 for the correction", "known_error": "This sort of defect wasn't checked systematically, but donors' levels deeper than 0.1 eV were 0.4 eV from measured ones on average, and anion vacancies' 0.2 eV."}, "notes": ["Charges from +4 to −2 were calculated, in a supercell of 64 atoms whose images lie 11.5 Å apart. There, at one mean-value k-point, away from Γ, VASP relaxed 25 defect structures with PBEsol, and then, with r²SCAN+rVV10, the best at each charge that the defect held. A relaxation stops, often at its first step in the second functional, once it is predicted to gain under 4 meV more in the first or 8 meV in the second, and that gain is counted. One that runs out of steps may have up to 50 meV left. The size correction (after Kumagai and Oba) uses a static permittivity of 9.5 to 9.6 by axis.", "The remaining notes are on the crystal's structure and ground state.", "The gap in r²SCAN+rVV10 is typically 20 to 30% too narrow, by our tests."], "caution": "Some of these results are doubtful; see the notes after them.", "structure": {"cell": {"a": 4.051, "c": 11.604}, "sites": [["Cd", "1a", 0, 0, 0], ["Zn", "1d", 0, 0, 0.5], ["Zn", "2f", 0.5, 0.5, 0.2616], ["Se", "2g", 0, 0.5, 0.1432], ["Se", "2g", 0, 0.5, 0.6192]], "relaxed_in": "r²SCAN+rVV10", "starting_structure": "a calculated one from the Alexandria database"}, "values": {"host_band_gap_eV": 2.69, "stable_charges": [2, 1, 0, -1, -2], "transition_levels": [{"charges": "+2/+1", "above_valence_band_eV": 0.24, "below_conduction_band_eV": 2.46}, {"charges": "+1/0", "above_valence_band_eV": 0.73, "below_conduction_band_eV": 1.96}, {"charges": "0/-1", "above_valence_band_eV": 2.02, "below_conduction_band_eV": 0.68}, {"charges": "-1/-2", "above_valence_band_eV": 2.1, "below_conduction_band_eV": 0.6}]}, "ground_state": {"method": "r²SCAN+rVV10", "program": "our DFT code", "energy_above_hull_meV_per_atom": 10, "magnetic_order": "none"}, "notes_on_the_results": {"notes": ["VASP then ran DD-RSH-CAM on five of the defect's structures and on the perfect cell, with the atoms held. Those are the states that were stable in r²SCAN or might become so, and the hybrid hasn't tested any other charge. The valence-band top is the perfect cell's highest level, moved by r²SCAN's step from its k-point to the true top, and the gap of 2.7 eV is DD-RSH-CAM's by our DFT code. DD-RSH-CAM's share of exact exchange falls from 100% at short range to 16% at long range, which is the inverse of the crystal's electronic permittivity, and is half way between at 0.4 Å.", "As the Fermi level rises through the gap, the defect's charge goes from +2 to +1, then 0, then −1, then −2. (+2/+1) lies 0.24 eV above the valence-band top and 2.46 eV below the conduction-band bottom. (+1/0) lies 0.73 eV above the valence-band top and 1.96 eV below the conduction-band bottom. (0/−1) lies 2.02 eV above the valence-band top and 0.68 eV below the conduction-band bottom. (−1/−2) lies 2.10 eV above the valence-band top and 0.60 eV below the conduction-band bottom.", "Counting from the valence-band top, the study from r²SCAN+rVV10's energies, in HSE06's gap of 2.1 eV, has (+2/+1) at 0.03 eV; (+1/0) at 0.48 eV; (0/−1) at 1.61 eV; (−1/−2) at 1.70 eV. That puts (+2/+1) 2.07 eV, (+1/0) 1.63 eV, (0/−1) 0.49 eV and (−1/−2) 0.40 eV below HSE06's conduction-band bottom.", "At a charge of +2, it has 4 Se at 2.49 to 2.65 Å, where Cd had 4 Se at 2.62 Å. At a charge of +1, with one unpaired electron and 84% of the atoms' spin on two Se, it has 4 Se at 2.51 to 3.06 Å, where Cd had 4 Se at 2.62 Å, and lies 0.6 Å off the site. At a charge of 0, it has 3 Se at 2.49 to 2.74 Å, where Cd had 4 Se at 2.62 Å (of which 1 Se is now 3.33 Å away), and lies 0.9 Å off the site. At a charge of −1, with one unpaired electron and 61% of the atoms' spin on one Se, it has 3 Se at 2.52 to 3.00 Å and 1 Cd at 2.88 Å, where Cd had 4 Se at 2.62 Å (of which 1 Se is now 3.35 Å away), and lies 1.2 Å off the site. At a charge of −2, it has 2 Se at 2.46 to 2.79 Å and 1 Cd at 2.66 Å, where Cd had 4 Se at 2.62 Å (of which 2 Se are now 3.40 Å away), and lies 1.5 Å off the site, and one Se atom has moved 0.8 Å away from the defect's site.", "That near the valence-band top, and at so high a charge, (+2/+1) may not lie in the gap at all, given the error of the correction for the cell's size.", "Places off the site weren't searched at a charge of +4, and so small an ion may lie lower at one. Only the nearest neighbours are listed, so longer bonds may be left out.", "The charge −1 is stable by only 0.04 eV, which is within this method's error, so it may not be stable at all."]}, "run_times": {"this_property": ["Our DFT code, r²SCAN DFPT permittivity and Born charges with their ground state (8 atoms, 100 k-points, 324-point k-mesh for the density and further k-points of its own for the field's response): 48 s on 16 vCPUs (AMD EPYC).", "Our DFT code, RPA@r²SCAN dielectric matrix at one q-point with its ground state (8 atoms, 4 k-points, 795 empty bands, 150 eV screening cutoff): 15 s on 16 vCPUs (AMD EPYC).", "Our DFT code, DD-RSH-CAM single point (8 atoms, 50 k-points): 56 s on 16 vCPUs (AMD EPYC).", "Our DFT code, r²SCAN single point, 2 runs (8 atoms): 9 s (50 k-points) and 14 s (196 k-points) on 4 vCPUs (AMD EPYC).", "Our DFT code, r²SCAN single point with band energies, 3 runs (8 atoms): from 7 s (50 k-points, bands at 3 k-points) to 16 s (50 k-points, bands at 58 k-points) on 4 vCPUs (AMD EPYC), summing to 33 s.", "Our DFT code, HSE06 single point (8 atoms, 50 k-points): 25 s on 16 vCPUs (AMD EPYC).", "Our DFT code, r²SCAN DFPT Γ-point phonons, permittivity and Born charges with their ground state (8 atoms, 100 k-points, 324-point k-mesh for the density and further k-points of its own for the field's response): 54 s on 16 vCPUs (AMD EPYC).", "pydefect, finite-size charge corrections, 27 runs: 2 to 3 s each on 4 vCPUs, summing to 63 s.", "Its runs, timed or not, include those on the perfect crystal, and the semilocal search for the defect's structures."]}}